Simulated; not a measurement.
{"formula": "PtS2", "space_group": "P-3m1", "property": "infrared spectrum", "method": {"name": "r²SCAN+rVV10, from the harmonic vibrations at Γ and the Born charges, with the response to a field in r²SCAN", "program": "dft", "known_error": "In our tests of r²SCAN on 200 measured infrared and Raman lines of 41 crystals, half of the frequencies were within 1.6% and nine in ten within 7%, soft ones worst, but no intensity was compared with a measurement."}, "notes": ["By symmetry, the optical modes are A1g + Eg, seen in Raman spectra alone; and A2u + Eu, seen in infrared spectra alone.", "The lines are at their harmonic, transverse frequencies. Stability away from Γ wasn't calculated. Intensities are areas, averaged over directions and for a mole of the formula as it's written. A relative one has the largest as 100, and is null where symmetry forbids the line. Brackets give the direction of the field that is absorbed. Only the main shares of the kinetic energy are given. A line with no motion named may still stretch bonds.", "The values leave out spin–orbit coupling."], "caution": "The crystal's structure or ground state is in some doubt; see the notes after the results.", "structure": {"cell": {"a": 3.552, "c": 5.127}, "sites": [["Pt", "1a", 0, 0, 0], ["S", "2d", "1/3", "2/3", 0.2391]], "relaxed_in": "r²SCAN+rVV10", "starting_structure": "a measured one from the Crystallography Open Database"}, "values": {"infrared_active_lines": 2, "strongest_line_cm-1": 310, "its_intensity_km_per_mol": 409, "total_intensity_km_per_mol": 409, "highest_polar_longitudinal_frequency_cm-1": 328, "lines": [{"frequency_cm-1": 305, "symmetry": "Eg", "relative_intensity": null, "raman_active": true, "kinetic_energy": "S 100%"}, {"frequency_cm-1": 310, "symmetry": "Eu (⊥ c)", "relative_intensity": 100, "raman_active": false, "kinetic_energy": "S 75%, Pt 25%", "motion": "stretches Pt–S"}, {"frequency_cm-1": 327, "symmetry": "A2u (∥ c)", "relative_intensity": 0, "raman_active": false, "kinetic_energy": "S 75%, Pt 25%"}, {"frequency_cm-1": 344, "symmetry": "A1g", "relative_intensity": null, "raman_active": true, "kinetic_energy": "S 100%"}]}, "ground_state": {"method": "r²SCAN+rVV10", "program": "dft", "energy_above_hull_meV_per_atom": 0, "magnetic_order": "none"}, "notes_on_the_results": {"notes": ["The Born charges, as means over directions and each element's atoms, are 2.07 for Pt and −1.03 for S.", "The remaining notes are on the crystal's structure and ground state.", "At its size, the gap in r²SCAN+rVV10 is typically 20 to 40% too narrow, by our tests, and can be under half the real one."]}, "run_times": {"this_property": ["r²SCAN+rVV10 finite-difference Γ-point phonons with their ground state (3 atoms, 450 k-points): 14 s on 16 vCPUs (Intel Xeon).", "r²SCAN DFPT permittivity and Born charges with their ground state (3 atoms, 450 k-points, 576-point k-mesh for the field's response in a reduced basis): 3.8 min on 4 vCPUs (Intel Xeon).", "Together these used 19 vCPU-minutes."]}}